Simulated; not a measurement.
{"reaction": "[Ga(H₂O)₆]³⁺ + NH₃ ⇌ [Ga(NH₃)(H₂O)₅]³⁺ + H₂O", "what": "Binding of NH₃, to give Ga(III) with 1 × ammonia, at a net charge of +3", "ligand": {"name": "ammonia", "as_a_neutral_molecule": "NH₃", "SMILES_without_its_movable_protons,_and_with_its_donors_numbered": "[NH3:1]"}, "about": "An equilibrium in water at 25 °C and infinite dilution, of the sort that decides what wet etches, cleans and polishes dissolve and keep in solution. A complex here has one central atom, and is given in its lowest form found, with whatever number of bound waters that has. Ions and ligands are crossed to fill series, so many of these species would really precipitate, polymerise or react further, or form too slowly to be seen, and none of that is considered.", "series": ["Binding of NH₃, to give M(III) with 1 × ammonia, at a net charge of +3", "Binding of L, with a charge of 0, to give Ga(III) with 1 × L, at a net charge of +3", "Binding of NH₃, to give Ga(III) with n × ammonia, at a net charge of +3"], "method": {"solvent": "There are two models of the water, both inside a continuum. The fuller one gives each solute 12 explicit outer waters, beyond any that are bound to its centre. The other has no outer waters. The continuum has no hydrogen bonds, and hydrates small or highly charged ions too weakly, so without outer waters a reaction that neutralises charge is often too favourable by many powers of ten.", "structures": "The learned potential OrbMol-v2, with a cheap continuum and corrections from DFT, searched the number of bound waters, the donors, the protons' places, the shape and the conformation. The lowest forms were then relaxed in B3LYP-D4 by PySCF, in C-PCM water with SMD's radii, with def2-SVP on H to F, def2-TZVP on heavier atoms (less the main groups' f functions), and diffuse functions on N, chalcogens and halogens. They were ranked by their free energy in ωB97M-V, the main method, less 8 kJ/mol for each bound water, which is our estimate of its gain from outer waters. The lowest was given outer waters, as were any close second and any likely form with one or two more bound waters, which may last only among outer ones. The lowest of those was then taken, by that method and the potential's vibrations, or by DFT's own where those were in doubt. It's used in every method. The model with no outer waters uses the form from which that cluster was begun, which needn't be its own lowest. Except under its clusters, a species is described below as it is with no outer waters.", "outer_waters": "The learned potential searched about 250 arrangements of the outer waters on that form, and B3LYP-D4 relaxed the whole of the likeliest cluster in which the solute keeps its protons and ligands. Its vibrations are from one-sided differences of DFT's forces, less the potential's estimate of their anharmonic error. A solute X has the chemical potential of X(H₂O)₁₂, less that of (H₂O)₁₂ at a twelfth of the liquid's concentration. One minimum so stands for the liquid's many arrangements. Bound waters may come off as it relaxes, which leaves more than 12 outer ones, and those further ones are subtracted at water's own chemical potential. The solute's conformation isn't searched again among the waters, so it may keep an inner hydrogen bond that they would really open. A free ligand, or an ion with only water's ligands, usually has the mean of two or three independent searches. Any CCSD(T) value with outer waters is ωB97M-V's, plus what CCSD(T) changes in the reaction without them, in which each proton is for this counted as H₃O⁺ less H₂O. There is none if a species has another form among the waters.", "free_energies": "All methods share the terms for nuclear motion: a rigid rotor with B3LYP-D4's unscaled harmonic vibrations, from differences of its forces, with Grimme's free-rotor entropy for modes under about 100 cm⁻¹. Small imaginary wavenumbers, which waters' nearly free turns often give, count as real. The terms include the spin's multiplicity and the symmetry number, which for a complex and its clusters is that of its donors on the nearest ideal polyhedron, halved if it's chiral and its ligand isn't. A linear complex has the whole molecule's, if that is larger. Other forms, conformers and orbital degeneracy aren't counted. Solutes are at 1 mol/L, and water is the pure liquid.", "energies": "Final energies are single points by PySCF, in the def2-TZVPD basis with density fitting, in SMD's continuum of water at 25 °C, with SMD18's radii for Br and I and at least 2 Å for each metal. Elements past Kr have def2's scalar-relativistic core potentials, and there is no other relativity, no spin–orbit coupling and no counterpoise correction. The second continuum is C-PCM, with 1.2 times the van der Waals radii (1.32 Å for H, and at least 2.4 Å for metals) and no surface tensions. The values in a vacuum are on the same structures. There most ions with two or more negative charges don't bind their last electrons, which only the basis holds in. CCSD(T) is a composite estimate of its basis limit in a vacuum, with ωB97M-V's solvation energy added: Hartree–Fock in quadruple zeta, MP2's correlation extrapolated from triple and quadruple zeta (both by PySCF), and Psi4's DLPNO-CCSD(T) less its local MP2 in triple zeta, with its normal cut-offs, but for a tight one on pairs and looser ones on triples. The bases are jun-cc-pV(n+d)Z for H, B to F and Al to Cl, cc-pwCVnZ for the d block, and aug-cc-pwCVnZ less its highest diffuse shell for the heavier p block, with core potentials from Cu on. The d block's outer cores and the heavier p block's d shells are correlated, and other cores are frozen. On 14 small reactions of ours, the local approximation was 0.014 eV (0.6% of their mean size) from canonical CCSD(T) on average, and at most 0.04 eV (3%), and bound every complex a little too weakly.", "water": "With outer waters, a water molecule's chemical potential is the step from (H₂O)₁₂ to (H₂O)₁₃, by the means of about 16 searches of each. Without them, it's that of one molecule in the continuum, at 55.34 mol/L.", "properties": "Charges, spins and Wiberg's bond orders are of ωB97M-V's orbitals in SMD, in intrinsic atomic orbitals that are built on the free atoms' Hartree–Fock orbitals. The frontier levels are that calculation's too, where the lowest empty one is often a diffuse state, and the dipole is about the centre of mass.", "tests": "Of 464 species that were searched again with twice the starts, 13 came out over 14 kJ/mol lower with outer waters, which is 2.5 powers of ten in a constant, and 13 as much higher. The largest fall was 25 kJ/mol. Of 925 searches of outer waters on ions that had several, 1 ended over 25 kJ/mol above their middle one, or the lower of two. Such a stray is left out, but wouldn't be noticed in a complex with a ligand, which nearly always has only one. In 189 reactions with no outer waters, ωB97M-V/def2-QZVPPD was 2.9 kJ/mol from the main method on average (4.2% of their free energies' mean size). In 189 reactions with no outer waters, ωB97M-V by Psi4 was 0.9 kJ/mol from the main method on average (1.3% of their free energies' mean size).", "runs": "The runs below include those on rival forms, whose warnings needn't apply to the forms that are used."}, "results": [{"model": "with 12 outer waters", "equation": "[Ga(H₂O)₆]³⁺ + NH₃ ⇌ [Ga(NH₃)(H₂O)₅]³⁺ + H₂O", "known_error": "Against 553 binding constants that were measured, or follow from measured constants, ωB97M-V's values with 12 outer waters were 2.5 powers of ten off on average (50% of their mean size), with a mean error of +1.8. The other methods' average misses were: PBE0-D3(BJ) 3.3, r²SCAN-D4 2.9, CCSD(T) 2.5 (on 131). Between like-charged cases that differ only in the ion or the ligand, the 2741 changes were off by 67% of their measured mean size, and 92% of the 1754 of a power of ten or more had the right sign. Within one oxidation state, the 2708 changes were off by 67% of their measured mean size, and 92% of the 1736 of a power of ten or more had the right sign. The check of ωB97M-V, whose marks were 2 powers of ten, 50% and 85%, was missed. For the 270 with a ligand that we class, like this one, as binding by one donor, the mean error was +0.3, with a standard deviation of 1.9. For the 7 with this ion, the mean error was +3.3, with a standard deviation of 3.2. For the 23 with this ligand, the mean error was +1.3, with a standard deviation of 1.1. Too few have this case's charges to give an error for those.", "scatter": "Independent searches of one solute's outer waters scatter by about 6 kJ/mol, which here is a standard deviation of about 1.3 in the value.", "log₁₀ K of binding": {"ωB97M-V": 4.5, "PBE0-D3(BJ)": 5.3, "r²SCAN-D4": 4.4, "CCSD(T)": 5.0}, "agreement": "The 4 methods agree in sign, and span 0.9, or 20% of ωB97M-V's value. They share the structures and the model of the water, whose errors aren't in that spread."}, {"model": "with no outer waters", "equation": "[Ga(H₂O)₆]³⁺ + NH₃ ⇌ [Ga(NH₃)(H₂O)₅]³⁺ + H₂O", "known_error": "Against 553 binding constants that were measured, or follow from measured constants, ωB97M-V's values with no outer waters were 9.3 powers of ten off on average (185% of their mean size), with a mean error of +9.3. The other methods' average misses were: PBE0-D3(BJ) 10.0, r²SCAN-D4 10.1, LC-ωPBE-D3(BJ) 10.4, CCSD(T) 9.1 (on 188). Between like-charged cases that differ only in the ion or the ligand, the 2741 changes were off by 121% of their measured mean size, and 93% of the 1754 of a power of ten or more had the right sign. Within one oxidation state, the 2708 changes were off by 120% of their measured mean size, and 93% of the 1736 of a power of ten or more had the right sign. The check of ωB97M-V, whose marks were 2 powers of ten, 50% and 85%, was missed. For the 270 with a ligand that we class, like this one, as binding by one donor, the mean error was +6.9, with a standard deviation of 5.1. For the 7 with this ion, the mean error was +16.2, with a standard deviation of 8.6. For the 23 with this ligand, the mean error was +3.0, with a standard deviation of 1.5. Too few have this case's charges to give an error for those.", "log₁₀ K of binding": {"ωB97M-V": 7.6, "PBE0-D3(BJ)": 8.5, "r²SCAN-D4": 7.8, "LC-ωPBE-D3(BJ)": 8.6, "CCSD(T)": 8.1}, "agreement": "The 5 methods agree in sign, and span 1.0, or 13% of ωB97M-V's value. They share the structures and the model of the water, whose errors aren't in that spread.", "in_another_continuum": {"ωB97M-V in C-PCM": 9.1}}], "free_energy's_parts_kJ_per_mol": {"ωB97M-V energy in a vacuum": -69.2, "ωB97M-V SMD solvation": 14.8, "B3LYP-D4 nuclear motion, with spin and symmetry": 10.8, "total with no outer waters": -43.6, "ωB97M-V change to the model with outer waters": 17.8, "total with 12 outer waters": -25.7}, "species": [{"species": "[Ga(H₂O)₆]³⁺", "spin": "singlet", "coordination_number": 6, "shape": "octahedral", "bonds_to_the_centre": [{"donor": "H₂O", "B3LYP-D4_lengths_Å": [1.991, 1.992, 1.993, 1.997, 1.997, 1.997], "ωB97M-V_bond_orders": [0.4, 0.4, 0.4, 0.41, 0.41, 0.41]}], "ωB97M-V_charges_e": {"Ga": 1.45, "H₂O, on average": 0.26}, "most_positive_proton": {"on": "O", "ωB97M-V_charge_e": 0.459, "B3LYP-D4_bond_length_Å": 0.974}, "ωB97M-V_levels_eV": {"highest filled": -13.334, "lowest empty": 0.024}, "ωB97M-V_dipole_D": 5.44, "ωB97M-V_SMD_solvation_energy_kJ_per_mol": -2002.0, "CCSD_T1_diagnostic": 0.0099, "B3LYP-D4_zero_point_energy_kJ_per_mol": 399.4, "symmetry_number": 24, "searched": {"relaxations by the learned potential": 264, "constitutions ranked by DFT": 7, "forms that DFT began to relax": 4}, "its_clusters_with_outer_waters": [{"hydrogen_bonds_given_to_the_outer_waters": 12, "hydrogen_bonds_taken_from_them": 1, "ωB97M-V_charge_on_them_e": 1.03, "B3LYP-D4_bonds_to_the_centre_Å": {"H₂O": [1.981, 1.985, 1.989, 1.994, 2.031, 2.034]}, "ωB97M-V_chemical_potential_less_that_with_no_outer_waters_kJ_per_mol": -91.6}, {"hydrogen_bonds_given_to_the_outer_waters": 12, "hydrogen_bonds_taken_from_them": 2, "ωB97M-V_charge_on_them_e": 1.04, "B3LYP-D4_bonds_to_the_centre_Å": {"H₂O": [1.981, 1.982, 1.991, 1.997, 2.013, 2.026]}, "ωB97M-V_chemical_potential_less_that_with_no_outer_waters_kJ_per_mol": -92.7}, {"hydrogen_bonds_given_to_the_outer_waters": 12, "hydrogen_bonds_taken_from_them": 1, "ωB97M-V_charge_on_them_e": 1.04, "B3LYP-D4_bonds_to_the_centre_Å": {"H₂O": [1.988, 1.988, 1.991, 1.993, 2.008, 2.031]}, "ωB97M-V_chemical_potential_less_that_with_no_outer_waters_kJ_per_mol": -103.5}]}, {"species": "NH₃", "spin": "singlet", "most_positive_proton": {"on": "N", "ωB97M-V_charge_e": 0.304, "B3LYP-D4_bond_length_Å": 1.023}, "ωB97M-V_most_negative_donor's_charge_e": -0.91, "ωB97M-V_levels_eV": {"highest filled": -10.225, "lowest empty": 1.528}, "ωB97M-V_dipole_D": 2.06, "ωB97M-V_SMD_solvation_energy_kJ_per_mol": -13.8, "CCSD_T1_diagnostic": 0.0081, "B3LYP-D4_zero_point_energy_kJ_per_mol": 88.7, "symmetry_number": 3, "searched": {"relaxations by the learned potential": 88, "constitutions ranked by DFT": 1, "forms that DFT began to relax": 1}, "its_clusters_with_outer_waters": [{"hydrogen_bonds_given_to_the_outer_waters": 0, "hydrogen_bonds_taken_from_them": 1, "ωB97M-V_charge_on_them_e": -0.11, "ωB97M-V_chemical_potential_less_that_with_no_outer_waters_kJ_per_mol": 13.4}, {"hydrogen_bonds_given_to_the_outer_waters": 0, "hydrogen_bonds_taken_from_them": 1, "ωB97M-V_charge_on_them_e": -0.12, "ωB97M-V_chemical_potential_less_that_with_no_outer_waters_kJ_per_mol": 7.4}, {"hydrogen_bonds_given_to_the_outer_waters": 1, "hydrogen_bonds_taken_from_them": 1, "ωB97M-V_charge_on_them_e": -0.1, "ωB97M-V_chemical_potential_less_that_with_no_outer_waters_kJ_per_mol": 12.0}]}, {"species": "[Ga(NH₃)(H₂O)₅]³⁺", "spin": "singlet", "coordination_number": 6, "shape": "octahedral", "opposite_each_other": ["H₂O and H₂O", "H₂O and H₂O", "H₂O and NH₃"], "bonds_to_the_centre": [{"donor": "NH₃", "B3LYP-D4_lengths_Å": [2.003], "ωB97M-V_bond_orders": [0.49]}, {"donor": "H₂O", "B3LYP-D4_lengths_Å": [2.015, 2.019, 2.02, 2.02, 2.026], "ωB97M-V_bond_orders": [0.4, 0.4, 0.39, 0.39, 0.39]}], "ωB97M-V_charges_e": {"Ga": 1.42, "NH₃": 0.33, "H₂O, on average": 0.25}, "most_positive_proton": {"on": "O", "ωB97M-V_charge_e": 0.457, "B3LYP-D4_bond_length_Å": 0.974}, "ωB97M-V_levels_eV": {"highest filled": -13.101, "lowest empty": 0.067}, "ωB97M-V_dipole_D": 4.71, "ωB97M-V_SMD_solvation_energy_kJ_per_mol": -1970.2, "CCSD_T1_diagnostic": 0.0098, "B3LYP-D4_zero_point_energy_kJ_per_mol": 436.4, "symmetry_number": 4, "searched": {"relaxations by the learned potential": 264, "constitutions ranked by DFT": 5, "forms that DFT began to relax": 4}, "B3LYP-D4_harmonic_wavenumbers_cm⁻¹": "61 94 112 125 139 142 164 176 185 193 196 204 209 237 239 331 338 404 406 422 459 477 482 494 498 513 697 729 734 746 757 767 791 1291 1572 1573 1594 1600 1601 1606 1616 3434 3533 3540 3709 3711 3711 3715 3720 3780 3781 3781 3786 3788", "B3LYP-D4_atoms_Å": "Ga 0.000 0.000 0.000; N -0.025 1.546 -1.274; H 0.051 1.244 -2.251; H 0.754 2.188 -1.091; H -0.888 2.095 -1.192; O -1.983 0.109 0.362; O 0.111 -1.522 1.333; O -0.316 -1.353 -1.466; O 1.994 -0.209 -0.195; O 0.316 1.250 1.556; H -2.589 0.304 -0.376; H -2.370 -0.643 0.847; H -0.270 -2.377 1.066; H -0.208 -1.338 2.234; H 0.401 -1.991 -1.635; H -1.142 -1.866 -1.409; H 2.385 -0.983 0.248; H 2.385 -0.171 -1.087; H -0.407 1.333 2.203; H 1.136 1.125 2.066", "its_clusters_with_outer_waters": [{"hydrogen_bonds_given_to_the_outer_waters": 12, "hydrogen_bonds_taken_from_them": 3, "ωB97M-V_charge_on_them_e": 0.87, "B3LYP-D4_bonds_to_the_centre_Å": {"NH₃": [2.039], "H₂O": [1.993, 2.009, 2.026, 2.03, 2.033]}, "ωB97M-V_chemical_potential_less_that_with_no_outer_waters_kJ_per_mol": -76.2}], "the_first_cluster's_B3LYP-D4_atoms_Å": "Ga 0.000 0.000 0.000; N -0.004 1.522 -1.357; H 0.798 1.466 -1.996; H 0.013 2.447 -0.914; H -0.851 1.476 -1.929; O -1.921 0.392 0.363; O 0.068 -1.521 1.337; O -0.550 -1.275 -1.452; O 1.945 -0.437 -0.397; O 0.596 1.226 1.504; H -2.147 1.268 0.788; H -2.503 -0.302 0.779; H -0.057 -2.445 0.973; H -0.550 -1.442 2.122; H 0.168 -1.945 -1.649; H -1.356 -1.818 -1.229; H 2.564 -0.143 0.321; H 2.283 -0.064 -1.259; H 0.011 1.238 2.324; H 1.529 1.050 1.796; O -0.268 2.658 5.776; H -0.953 3.206 6.192; H 0.475 3.266 5.633; O 1.405 -3.086 -1.651; H 2.031 -2.508 -1.181; H 0.973 -3.606 -0.938; O -1.560 -1.264 3.419; H -1.442 -0.296 3.612; H -1.353 -1.744 4.235; O -3.428 -1.501 1.496; H -2.908 -1.539 2.336; H -4.338 -1.270 1.738; O -0.104 3.856 0.710; H 0.387 3.117 1.124; H 0.288 4.668 1.063; O -0.292 -3.973 0.355; H -0.370 -4.711 0.978; H -1.189 -3.827 -0.029; O 3.111 0.398 1.867; H 3.949 0.835 2.083; H 3.050 -0.433 2.405; O -2.556 -2.884 -0.685; H -3.011 -2.465 0.085; H -3.249 -3.209 -1.279; O -2.437 2.725 1.532; H -3.269 3.187 1.351; H -1.705 3.315 1.224; O 2.415 -1.971 2.919; H 1.586 -1.875 2.404; H 2.132 -2.001 3.846; O -1.091 1.369 3.522; H -0.813 1.873 4.327; H -1.742 1.925 3.041; O 2.587 0.635 -2.745; H 2.602 0.003 -3.482; H 3.421 1.127 -2.816"}], "run_times": ["a search by a learned potential (OrbMol-v2, with a cheap continuum), with single points by B3LYP-D4 in C-PCM water in PySCF, 4 runs (3 to 22 atoms): 18 to 231 s each on 8 vCPUs (AMD EPYC, Intel Xeon).", "relaxation of the likeliest forms by B3LYP-D4 in C-PCM water, in PySCF, 3 runs (19 to 20 atoms): 231 to 345 s each on 8 vCPUs (AMD EPYC, Intel Xeon).", "a search by a learned potential (OrbMol-v2, with a cheap continuum), with single points and forces by B3LYP-D4 in C-PCM water in PySCF, 2 runs (20 to 22 atoms): 124 to 149 s each on 8 vCPUs (AMD EPYC, Intel Xeon).", "relaxation of the likeliest forms by B3LYP-D4 in C-PCM water, in PySCF, 2 runs (3 to 4 atoms): 17 to 23 s each on 4 vCPUs (AMD EPYC).", "vibrations by B3LYP-D4 in C-PCM water, in PySCF, 2 runs (3 to 4 atoms): 5 to 7 s each on 4 vCPUs (AMD EPYC).", "def2-TZVPD single points in PySCF, in four functionals in SMD water, and in ωB97M-V also in C-PCM and a vacuum, 8 runs (3 to 20 atoms): 11 to 355 s each on 4 vCPUs (AMD EPYC, Intel Xeon).", "vibrations by B3LYP-D4 in C-PCM water, in PySCF, 3 runs (19 to 20 atoms): 284 to 399 s each on 16 vCPUs (AMD EPYC, Intel Xeon).", "a search of outer waters by a learned potential (OrbMol-v2, with a cheap continuum), 7 runs (40 to 56 atoms): 514 to 1,112 s each on 32 vCPUs (AMD EPYC, Intel Xeon).", "relaxation with outer waters by B3LYP-D4 in C-PCM water, in PySCF, 7 runs (40 to 56 atoms): 252 to 1,029 s each on 16 vCPUs (AMD EPYC, Intel Xeon).", "vibrations with outer waters by B3LYP-D4 in C-PCM water, in PySCF, 11 runs (40 to 56 atoms): 763 to 2,632 s each on 32 vCPUs (AMD EPYC, Intel Xeon).", "def2-TZVPD single points in PySCF, in three functionals in SMD water, 4 runs (55 to 56 atoms): 912 to 1,295 s each on 16 vCPUs (AMD EPYC).", "def2-TZVPD single points in PySCF, in three functionals in SMD water, 3 runs (40 atoms): 663 to 699 s each on 8 vCPUs (AMD EPYC)."]}